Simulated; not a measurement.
{"material": "HfRh₃ on SiGe(110)", "family": "metallic compounds on silicon and germanium", "design": {"semiconductor": "SiGe", "face": "(110)", "contact": "HfRh3"}, "name": "HfRh₃ on SiGe(110)", "semiconductor": "SiGe", "semiconductor_face": "(110)", "contact": "HfRh3", "contact_structure": "relaxed from COD 1537856", "contact_space_group": "Pm-3m", "spin": "none, so any magnetic order is left out", "terminating_element": null, "segregated_element": null, "method": "Periodic cells of alternating semiconductor and contact, each with two interfaces and its own orientation of the contact, which takes the strain. The learned potential PET-MAD chose each cell's endings and arrangement. Our DFT code then relaxed all but the semiconductor's middle in r²SCAN (PAW, 480 eV). A barrier joins r²SCAN's Fermi level to the bulk's HSE06 band edges through the electrostatic potential in that middle, with spin–orbit coupling in the valence edge. It and the interface energy are means of the cell's two interfaces. The interface energy is against the bulk semiconductor and the strained contact, whose strain energy is the learned potential's, at the chemical potentials given, which are in the middle of any range that is left free, and against the pure element for any added atoms. That with no reservoir has each cell at the potentials that favour it least, of those that the two crystals allow. A relaxation has settled once its forces are under 0.12 eV/Å and the next step promises under 0.03 eV, or once they are under 0.35 eV/Å and two steps have gained under 0.03 eV.", "check_against_measurements": {"summary": "This method failed its comparison with measurements on such contacts. Against published barriers of 12 compound contacts on Si and Ge, half of them sputtered nitrides and most with one reading, it was 0.30 eV off (root mean square). The difference between two contacts was 0.36 eV off, which is worse than the 0.26 eV of predicting none, and had the right sign in only 7 of 18 pairs that differ by 0.2 eV or more. Three of the nitrides, including the worst miss, had an amorphous layer at the interface, which the calculation lacks, but it fails without them too. SiGe and interface energies are unchecked. So these values are this method's, and aren't known to be a real contact's.", "properties": {}}, "notes": ["every interface is clean and at 0 K; the search lets the outer 3 to 4 Å of each crystal mix, which for a reactive metal can take up most or all of the contact, as that may be only 11 Å thick", "the search is short and can miss the lowest arrangement, and the barriers have no image lowering or band bending", "the k-mesh is shifted to leave out the zone's centre, so states at a band's very edge aren't sampled; a negative barrier means that the Fermi level lies in the band, and its size is rough", "VASP supplied the band edges' small steps from the k-mesh to the true extrema, and the spin–orbit shift", "SiGe is an ordered crystal, which stands for the alloy with equal parts"], "caution": "Some of these results are doubtful; see the notes after them.", "electron_barrier_eV": 0.72, "hole_barrier_eV": 0.31, "hse06_band_gap_eV": 1.03, "interface_energy_J_per_m2": -0.7, "interface_energy_with_no_reservoir_J_per_m2": -0.12, "values_are": "means over the cells", "cells_without_a_result": 0, "barrier_standard_error_eV": 0.08, "barrier_standard_error_is": "from the difference between a cell's two interfaces", "chemical_potentials_against_the_elements_eV": {"Si": 0.01, "Ge": 0.01, "Hf": -1.57, "Rh": -0.51}, "cells": [{"contact_face": "(110)", "contact_strains_percent": [0.1, 0.1], "area_angstrom2": 65.2, "formula": "Ge38Hf12Rh44Si39", "electron_barrier_eV": 0.85, "hole_barrier_eV": 0.18, "interface_energy_J_per_m2": -0.74, "rough_electron_barriers_at_the_semiconductors_upper_and_lower_faces_from_the_field_in_its_middle_eV": [0.64, 1.06], "depth_of_the_deepest_atom_whose_bonding_differs_from_the_bulks_angstrom": 5.7, "k_mesh": [4, 4, 1], "largest_force_eV_per_angstrom": 0.115, "relaxation_settled": true, "thickest_mixed_layer_angstrom": 2.7, "contact_atoms": 56, "contact_atoms_over_3.6_angstrom_from_the_semiconductors": 19, "structure_from_the_learned_potential": {"lattice_angstrom": [[3.921, 5.545, 0.0], [-7.841, 5.545, 0.0], [-3.186, 2.928, 36.556]], "species": ["Rh", "Rh", "Rh", "Rh", "Rh", "Rh", "Hf", "Hf", "Hf", "Rh", "Rh", "Rh", "Si", "Si", "Ge", "Rh", "Si", "Rh", "Si", "Rh", "Si", "Ge", "Rh", "Rh", "Ge", "Rh", "Ge", "Si", "Ge", "Si", "Si", "Si", "Ge", "Ge", "Ge", "Si", "Si", "Si", "Ge", "Ge", "Ge", "Si", "Si", "Si", "Ge", "Ge", "Ge", "Si", "Si", "Si", "Ge", "Ge", "Ge", "Si", "Si", "Si", "Ge", "Ge", "Ge", "Si", "Si", "Si", "Ge", "Ge", "Ge", "Si", "Si", "Si", "Ge", "Ge", "Ge", "Si", "Si", "Si", "Ge", "Ge", "Ge", "Ge", "Ge", "Si", "Si", "Si", "Ge", "Ge", "Si", "Si", "Ge", "Ge", "Si", "Ge", "Rh", "Rh", "Rh", "Rh", "Ge", "Rh", "Si", "Rh", "Rh", "Rh", "Si", "Si", "Ge", "Rh", "Rh", "Rh", "Hf", "Hf", "Hf", "Rh", "Rh", "Rh", "Rh", "Rh", "Rh", "Hf", "Hf", "Hf", "Rh", "Rh", "Rh", "Rh", "Rh", "Rh", "Rh", "Rh", "Rh", "Hf", "Hf", "Hf", "Rh", "Rh", "Rh"], "cartesian_positions_angstrom": [[0.246, 6.829, -15.154], [-4.924, 4.999, -15.154], [-2.315, 5.894, -15.102], [-1.042, 2.207, -15.105], [-3.64, 9.59, -15.105], [1.579, 3.08, -15.085], [2.161, 5.389, -13.967], [-2.956, 3.606, -13.887], [-4.262, 7.292, -13.898], [-1.702, 8.305, -13.558], [-0.371, 4.386, -13.37], [0.865, 0.795, -13.542], [-5.195, 4.957, -12.817], [-1.891, 6.118, -12.695], [-0.812, 2.12, -12.428], [0.411, 6.9, -12.46], [-3.638, 9.691, -12.515], [1.996, 3.13, -12.168], [-0.432, 8.662, -11.198], [-3.542, 5.391, -11.134], [1.078, 5.016, -11.268], [-1.417, 4.169, -10.814], [-2.756, 8.092, -10.862], [-2.411, 10.955, -10.796], [-5.182, 7.445, -10.134], [1.7, 7.3, -10.136], [3.484, 5.876, -9.551], [-2.015, 9.476, -9.035], [-2.256, 6.566, -8.931], [0.038, 5.783, -9.269], [-5.724, 8.288, -7.864], [-1.949, 2.74, -8.001], [-3.698, 4.458, -8.042], [-3.972, 9.869, -7.681], [0.103, 4.037, -7.673], [-3.879, 5.537, -5.876], [-7.852, 5.667, -5.779], [-0.029, 5.553, -5.836], [-1.972, 6.984, -6.057], [-5.818, 6.923, -5.88], [1.907, 6.987, -5.915], [-1.96, 8.317, -3.921], [-5.881, 8.317, -3.921], [-1.96, 2.772, -3.921], [-3.921, 4.158, -3.921], [-3.921, 9.703, -3.921], [0.0, 4.158, -3.921], [-3.921, 5.545, -1.96], [0.0, 0.0, -1.96], [0.0, 5.545, -1.96], [-1.96, 6.931, -1.96], [-5.881, 6.931, -1.96], [1.96, 6.931, -1.96], [-1.96, 8.317, 0.0], [-5.881, 8.317, 0.0], [-1.96, 2.772, 0.0], [-3.921, 4.158, 0.0], [-3.921, 9.703, 0.0], [0.0, 4.158, 0.0], [-3.921, 5.545, 1.96], [-7.841, 5.545, 1.96], [0.0, 5.545, 1.96], [-1.96, 6.931, 1.96], [-5.881, 6.931, 1.96], [1.96, 6.931, 1.96], [-1.96, 8.317, 3.921], [1.96, 2.772, 3.921], [-1.96, 2.772, 3.921], [-3.921, 4.158, 3.921], [-3.921, 9.703, 3.921], [0.0, 4.158, 3.921], [-3.956, 5.546, 5.884], [-7.806, 5.5, 6.0], [-0.011, 5.598, 5.787], [-1.995, 6.911, 5.853], [-5.886, 6.971, 5.987], [1.994, 6.891, 5.824], [-0.044, 4.211, 7.668], [-3.954, 4.064, 7.754], [-1.931, 2.758, 7.727], [-1.994, 8.195, 7.856], [-5.916, 8.451, 7.971], [-3.846, 9.698, 8.088], [2.049, 6.708, 9.484], [0.034, 5.398, 9.703], [-4.153, 4.887, 9.985], [-1.542, 7.144, 10.0], [1.33, 2.487, 10.307], [-3.234, 10.328, 10.464], [-2.333, 3.047, 11.166], [-5.442, 6.153, 11.387], [-0.434, 1.066, 11.457], [-0.123, 4.03, 11.535], [-4.673, 3.306, 11.575], [-3.615, 7.919, 11.554], [-2.762, 5.568, 11.891], [1.815, 5.135, 12.08], [-3.056, 9.87, 12.91], [-5.584, 8.631, 12.944], [1.144, 7.114, 13.083], [-1.066, 6.27, 13.392], [-4.695, 4.983, 13.449], [-0.022, 2.377, 13.524], [0.366, 4.677, 14.377], [-0.951, 8.384, 14.427], [-6.178, 6.461, 14.519], [-3.55, 7.462, 14.5], [-2.29, 3.844, 14.534], [2.974, 5.474, 14.625], [1.0, 7.007, 15.858], [-1.603, 6.055, 15.865], [-5.516, 8.766, 15.867], [-2.891, 9.707, 15.871], [-4.186, 5.148, 15.886], [-0.357, 2.362, 15.932], [-6.184, 6.504, 17.274], [0.365, 4.676, 17.24], [-0.943, 8.362, 17.253], [-3.553, 7.431, 17.262], [2.968, 5.583, 17.273], [-2.258, 3.752, 17.26], [-2.917, 9.737, 18.638], [-0.3, 2.363, 18.652], [-1.603, 6.041, 18.661], [-4.214, 5.125, 18.662], [-5.521, 8.812, 18.64], [1.012, 6.986, 18.644], [2.964, 5.592, 20.024], [-2.264, 3.751, 20.044], [-3.555, 7.421, 20.05], [-6.178, 6.507, 20.033], [0.374, 4.673, 20.026], [-0.955, 8.358, 20.007]]}, "structure_relaxed_in_r2scan": {"lattice_angstrom": [[3.921, 5.545, 0.0], [-7.841, 5.545, 0.0], [-3.184, 2.918, 36.559]], "species": ["Rh", "Rh", "Rh", "Rh", "Rh", "Rh", "Hf", "Hf", "Hf", "Rh", "Rh", "Rh", "Si", "Si", "Ge", "Rh", "Si", "Rh", "Si", "Rh", "Si", "Ge", "Rh", "Rh", "Ge", "Rh", "Ge", "Si", "Ge", "Si", "Si", "Si", "Ge", "Ge", "Ge", "Si", "Si", "Si", "Ge", "Ge", "Ge", "Si", "Si", "Si", "Ge", "Ge", "Ge", "Si", "Si", "Si", "Ge", "Ge", "Ge", "Si", "Si", "Si", "Ge", "Ge", "Ge", "Si", "Si", "Si", "Ge", "Ge", "Ge", "Si", "Si", "Si", "Ge", "Ge", "Ge", "Si", "Si", "Si", "Ge", "Ge", "Ge", "Ge", "Ge", "Si", "Si", "Si", "Ge", "Ge", "Si", "Si", "Ge", "Ge", "Si", "Ge", "Rh", "Rh", "Rh", "Rh", "Ge", "Rh", "Si", "Rh", "Rh", "Rh", "Si", "Si", "Ge", "Rh", "Rh", "Rh", "Hf", "Hf", "Hf", "Rh", "Rh", "Rh", "Rh", "Rh", "Rh", "Hf", "Hf", "Hf", "Rh", "Rh", "Rh", "Rh", "Rh", "Rh", "Rh", "Rh", "Rh", "Hf", "Hf", "Hf", "Rh", "Rh", "Rh"], "cartesian_positions_angstrom": [[0.24, 6.841, -15.153], [-4.939, 5.004, -15.165], [-2.304, 5.912, -15.107], [-1.033, 2.222, -15.08], [-3.649, 9.596, -15.107], [1.578, 3.08, -15.069], [2.16, 5.408, -13.968], [-2.956, 3.629, -13.88], [-4.262, 7.291, -13.863], [-1.708, 8.316, -13.588], [-0.356, 4.422, -13.41], [0.879, 0.788, -13.581], [-5.197, 4.947, -12.832], [-1.881, 6.137, -12.707], [-0.767, 2.141, -12.462], [0.397, 6.923, -12.457], [-3.676, 9.691, -12.504], [1.912, 3.143, -12.21], [-0.451, 8.7, -11.23], [-3.509, 5.39, -11.153], [1.075, 5.044, -11.288], [-1.389, 4.125, -10.854], [-2.736, 8.098, -10.883], [-2.414, 10.955, -10.835], [-5.252, 7.458, -10.139], [1.69, 7.264, -10.114], [3.526, 5.911, -9.517], [-2.005, 9.534, -9.063], [-2.318, 6.545, -8.925], [-0.0, 5.794, -9.248], [-5.695, 8.276, -7.859], [-1.951, 2.722, -7.967], [-3.734, 4.396, -7.974], [-3.954, 9.867, -7.674], [0.116, 4.012, -7.697], [-3.905, 5.529, -5.857], [-7.849, 5.655, -5.763], [-0.01, 5.535, -5.85], [-1.981, 6.937, -6.036], [-5.827, 6.923, -5.873], [1.913, 6.977, -5.904], [-1.96, 8.317, -3.921], [-5.881, 8.317, -3.921], [-1.96, 2.772, -3.921], [-3.921, 4.158, -3.921], [-3.921, 9.703, -3.921], [0.0, 4.158, -3.921], [-3.921, 5.545, -1.96], [0.0, 0.0, -1.96], [0.0, 5.545, -1.96], [-1.96, 6.931, -1.96], [-5.881, 6.931, -1.96], [1.96, 6.931, -1.96], [-1.96, 8.317, 0.0], [-5.881, 8.317, 0.0], [-1.96, 2.772, 0.0], [-3.921, 4.158, 0.0], [-3.921, 9.703, 0.0], [0.0, 4.158, 0.0], [-3.921, 5.545, 1.96], [-7.841, 5.545, 1.96], [0.0, 5.545, 1.96], [-1.96, 6.931, 1.96], [-5.881, 6.931, 1.96], [1.96, 6.931, 1.96], [-1.96, 8.317, 3.921], [1.96, 2.772, 3.921], [-1.96, 2.772, 3.921], [-3.921, 4.158, 3.921], [-3.921, 9.703, 3.921], [0.0, 4.158, 3.921], [-3.948, 5.55, 5.878], [-7.827, 5.508, 5.983], [-0.021, 5.604, 5.775], [-1.994, 6.921, 5.85], [-5.894, 6.955, 5.962], [1.978, 6.9, 5.823], [-0.062, 4.233, 7.658], [-3.95, 4.084, 7.764], [-1.934, 2.765, 7.724], [-1.992, 8.212, 7.85], [-5.948, 8.439, 7.913], [-3.873, 9.707, 8.082], [2.098, 6.657, 9.431], [0.04, 5.42, 9.688], [-4.16, 4.877, 10.009], [-1.519, 7.206, 10.01], [1.312, 2.388, 10.221], [-3.237, 10.352, 10.467], [-2.287, 3.024, 11.182], [-5.443, 6.154, 11.397], [-0.456, 1.052, 11.474], [-0.046, 3.961, 11.457], [-4.588, 3.296, 11.628], [-3.569, 7.878, 11.589], [-2.754, 5.535, 11.911], [1.802, 5.127, 12.105], [-3.019, 9.868, 12.886], [-5.56, 8.629, 12.972], [1.132, 7.118, 13.11], [-1.078, 6.277, 13.426], [-4.673, 5.003, 13.484], [-0.004, 2.373, 13.521], [0.381, 4.674, 14.363], [-0.949, 8.385, 14.443], [-6.188, 6.462, 14.545], [-3.547, 7.446, 14.517], [-2.28, 3.857, 14.525], [2.989, 5.479, 14.624], [0.996, 7.005, 15.849], [-1.583, 6.054, 15.874], [-5.522, 8.762, 15.843], [-2.868, 9.706, 15.854], [-4.176, 5.145, 15.901], [-0.342, 2.363, 15.929], [-6.18, 6.5, 17.291], [0.374, 4.675, 17.248], [-0.939, 8.361, 17.277], [-3.554, 7.438, 17.266], [2.971, 5.578, 17.274], [-2.25, 3.749, 17.263], [-2.918, 9.741, 18.631], [-0.292, 2.367, 18.649], [-1.602, 6.037, 18.657], [-4.214, 5.126, 18.668], [-5.532, 8.806, 18.63], [1.008, 6.985, 18.632], [2.965, 5.593, 20.014], [-2.265, 3.749, 20.035], [-3.544, 7.421, 20.038], [-6.171, 6.513, 20.036], [0.375, 4.666, 20.024], [-0.944, 8.357, 19.998]]}}, {"contact_face": "(110)", "contact_strains_percent": [0.1, 0.1], "area_angstrom2": 43.5, "formula": "Ge24Hf8Rh29Si26", "electron_barrier_eV": 0.63, "hole_barrier_eV": 0.4, "interface_energy_J_per_m2": -0.57, "rough_electron_barriers_at_the_semiconductors_upper_and_lower_faces_from_the_field_in_its_middle_eV": [0.49, 0.77], "k_mesh": [4, 4, 1], "largest_force_eV_per_angstrom": 0.043, "relaxation_settled": true, "thickest_mixed_layer_angstrom": 1.8, "contact_atoms": 37, "contact_atoms_over_3.6_angstrom_from_the_semiconductors": 17, "structure_from_the_learned_potential": {"lattice_angstrom": [[3.921, 5.545, 0.0], [-3.921, 5.545, 0.0], [-0.009, -4.948, 36.2]], "species": ["Hf", "Rh", "Hf", "Rh", "Rh", "Rh", "Rh", "Rh", "Si", "Si", "Rh", "Rh", "Ge", "Ge", "Rh", "Rh", "Si", "Si", "Ge", "Ge", "Ge", "Ge", "Si", "Si", "Si", "Si", "Ge", "Ge", "Si", "Si", "Ge", "Ge", "Si", "Si", "Ge", "Ge", "Si", "Si", "Ge", "Ge", "Si", "Si", "Ge", "Ge", "Si", "Si", "Ge", "Ge", "Si", "Si", "Ge", "Ge", "Si", "Si", "Ge", "Ge", "Ge", "Ge", "Si", "Si", "Rh", "Si", "Si", "Rh", "Rh", "Hf", "Hf", "Rh", "Rh", "Rh", "Rh", "Rh", "Rh", "Hf", "Hf", "Rh", "Rh", "Rh", "Rh", "Hf", "Hf", "Rh", "Rh", "Rh", "Rh", "Rh", "Rh"], "cartesian_positions_angstrom": [[0.004, 9.12, -15.469], [0.006, 6.385, -15.476], [0.006, 3.567, -15.436], [0.006, 0.821, -15.453], [-1.92, 4.967, -14.12], [1.932, 4.967, -14.124], [-1.906, 7.656, -13.794], [1.918, 7.655, -13.792], [0.008, 6.142, -13.159], [0.008, 0.866, -13.139], [0.004, 9.6, -12.585], [0.006, 3.774, -12.435], [2.072, 2.971, -11.516], [-2.061, 2.975, -11.516], [-1.957, 5.597, -11.397], [1.964, 5.588, -11.393], [0.005, 10.669, -10.27], [0.002, 4.894, -10.292], [1.275, 7.138, -9.631], [-1.26, 7.138, -9.628], [0.005, 4.069, -7.986], [0.006, 9.797, -7.912], [-2.001, 2.795, -7.73], [2.01, 2.797, -7.73], [-3.917, 5.567, -5.906], [0.003, 5.484, -5.962], [-1.934, 6.905, -5.839], [1.943, 6.904, -5.838], [-1.96, 8.317, -3.921], [-1.96, 2.772, -3.921], [0.0, 9.703, -3.921], [0.0, 4.158, -3.921], [0.0, 0.0, -1.96], [0.0, 5.545, -1.96], [-1.96, 6.931, -1.96], [1.96, 6.931, -1.96], [-1.96, 8.317, 0.0], [-1.96, 2.772, 0.0], [0.0, 9.703, 0.0], [0.0, 4.158, 0.0], [-3.921, 5.545, 1.96], [0.0, 5.545, 1.96], [-1.96, 6.931, 1.96], [1.96, 6.931, 1.96], [1.96, 2.772, 3.921], [-1.96, 2.772, 3.921], [0.0, 9.703, 3.921], [0.0, 4.158, 3.921], [-3.92, 5.532, 5.913], [-0.008, 5.533, 5.913], [-1.962, 6.935, 5.899], [1.959, 6.879, 5.81], [-1.964, 2.843, 7.62], [-1.966, 8.29, 7.891], [-0.01, 9.708, 7.9], [0.002, 4.166, 7.9], [1.966, 7.41, 9.716], [-1.964, 6.909, 9.862], [-0.182, 5.253, 10.083], [-3.75, 5.252, 10.082], [1.954, 5.523, 11.029], [-1.961, 3.517, 11.436], [1.957, 3.178, 11.495], [-0.004, 9.736, 12.287], [-0.001, 4.191, 12.294], [0.022, 6.93, 12.567], [-0.028, 1.386, 12.569], [-1.964, 2.788, 13.79], [-1.964, 5.56, 13.808], [1.958, 2.756, 13.83], [1.958, 5.573, 13.832], [-0.009, 1.424, 15.203], [0.004, 6.968, 15.203], [-0.003, 9.742, 15.241], [-0.006, 4.196, 15.24], [1.958, 5.577, 16.598], [-1.963, 5.584, 16.589], [1.96, 2.818, 16.616], [-1.964, 2.815, 16.608], [-0.005, 1.431, 17.966], [-0.004, 6.974, 17.968], [-0.003, 4.2, 17.995], [-0.002, 9.746, 18.0], [1.962, 2.804, 19.385], [-1.967, 2.803, 19.38], [-1.965, 5.58, 19.359], [1.96, 5.578, 19.367]]}, "structure_relaxed_in_r2scan": {"lattice_angstrom": [[3.921, 5.545, 0.0], [-3.921, 5.545, 0.0], [-0.006, -4.944, 36.18]], "species": ["Hf", "Rh", "Hf", "Rh", "Rh", "Rh", "Rh", "Rh", "Si", "Si", "Rh", "Rh", "Ge", "Ge", "Rh", "Rh", "Si", "Si", "Ge", "Ge", "Ge", "Ge", "Si", "Si", "Si", "Si", "Ge", "Ge", "Si", "Si", "Ge", "Ge", "Si", "Si", "Ge", "Ge", "Si", "Si", "Ge", "Ge", "Si", "Si", "Ge", "Ge", "Si", "Si", "Ge", "Ge", "Si", "Si", "Ge", "Ge", "Si", "Si", "Ge", "Ge", "Ge", "Ge", "Si", "Si", "Rh", "Si", "Si", "Rh", "Rh", "Hf", "Hf", "Rh", "Rh", "Rh", "Rh", "Rh", "Rh", "Hf", "Hf", "Rh", "Rh", "Rh", "Rh", "Hf", "Hf", "Rh", "Rh", "Rh", "Rh", "Rh", "Rh"], "cartesian_positions_angstrom": [[0.003, 9.121, -15.476], [0.006, 6.404, -15.492], [0.005, 3.569, -15.441], [0.003, 0.831, -15.426], [-1.908, 4.965, -14.11], [1.916, 4.965, -14.11], [-1.883, 7.694, -13.738], [1.892, 7.695, -13.738], [0.004, 6.152, -13.179], [0.004, 0.94, -13.12], [0.004, 9.633, -12.609], [0.004, 3.76, -12.45], [2.083, 3.027, -11.455], [-2.074, 3.029, -11.455], [-1.942, 5.566, -11.379], [1.948, 5.564, -11.377], [0.003, 10.68, -10.267], [0.003, 4.848, -10.264], [1.276, 7.119, -9.624], [-1.27, 7.119, -9.624], [0.002, 4.068, -7.955], [0.002, 9.791, -7.901], [-2.002, 2.783, -7.718], [2.006, 2.783, -7.718], [-3.92, 5.568, -5.894], [0.002, 5.492, -5.944], [-1.939, 6.906, -5.828], [1.941, 6.907, -5.828], [-1.96, 8.317, -3.921], [-1.96, 2.772, -3.921], [0.0, 9.703, -3.921], [0.0, 4.158, -3.921], [0.0, 0.0, -1.96], [0.0, 5.545, -1.96], [-1.96, 6.931, -1.96], [1.96, 6.931, -1.96], [-1.96, 8.317, 0.0], [-1.96, 2.772, 0.0], [0.0, 9.703, 0.0], [0.0, 4.158, 0.0], [-3.921, 5.545, 1.96], [0.0, 5.545, 1.96], [-1.96, 6.931, 1.96], [1.96, 6.931, 1.96], [1.96, 2.772, 3.921], [-1.96, 2.772, 3.921], [0.0, 9.703, 3.921], [0.0, 4.158, 3.921], [-3.916, 5.537, 5.897], [-0.006, 5.538, 5.897], [-1.961, 6.938, 5.881], [1.96, 6.884, 5.803], [-1.961, 2.841, 7.614], [-1.962, 8.286, 7.861], [-0.01, 9.715, 7.885], [0.008, 4.172, 7.885], [1.961, 7.431, 9.73], [-1.963, 6.895, 9.828], [-0.184, 5.238, 10.08], [-3.741, 5.234, 10.079], [1.958, 5.516, 10.984], [-1.962, 3.482, 11.471], [1.959, 3.158, 11.486], [-0.014, 9.75, 12.288], [0.011, 4.206, 12.287], [0.002, 6.927, 12.559], [-0.004, 1.381, 12.557], [-1.962, 2.812, 13.783], [-1.96, 5.568, 13.8], [1.96, 2.781, 13.833], [1.957, 5.58, 13.808], [-0.009, 1.433, 15.194], [0.005, 6.976, 15.203], [0.004, 9.752, 15.232], [-0.008, 4.206, 15.229], [1.96, 5.603, 16.592], [-1.964, 5.607, 16.605], [1.957, 2.83, 16.63], [-1.96, 2.825, 16.628], [-0.002, 1.431, 17.936], [-0.002, 6.979, 17.944], [0.001, 4.211, 17.988], [-0.003, 9.76, 17.998], [1.965, 2.791, 19.369], [-1.969, 2.787, 19.369], [-1.959, 5.597, 19.364], [1.954, 5.594, 19.365]]}}, {"contact_face": "(100)", "contact_strains_percent": [6.2, 0.1], "area_angstrom2": 65.2, "formula": "Ge35Hf12Rh47Si39", "electron_barrier_eV": 0.68, "hole_barrier_eV": 0.35, "interface_energy_J_per_m2": -0.78, "depth_of_the_deepest_atom_whose_bonding_differs_from_the_bulks_angstrom": 3.9, "k_mesh": [6, 2, 1], "largest_force_eV_per_angstrom": 0.098, "relaxation_settled": true, "thickest_mixed_layer_angstrom": 3.2, "contact_atoms": 59, "contact_atoms_over_3.6_angstrom_from_the_semiconductors": 22, "structure_from_the_learned_potential": {"lattice_angstrom": [[0.0, 5.545, 0.0], [-11.762, 0.0, 0.0], [-3.917, -2.74, 36.177]], "species": ["Hf", "Hf", "Hf", "Rh", "Rh", "Rh", "Hf", "Rh", "Rh", "Si", "Si", "Rh", "Rh", "Rh", "Si", "Rh", "Ge", "Si", "Si", "Rh", "Rh", "Rh", "Rh", "Si", "Ge", "Ge", "Ge", "Si", "Si", "Ge", "Si", "Ge", "Ge", "Si", "Si", "Si", "Ge", "Ge", "Ge", "Si", "Si", "Si", "Ge", "Ge", "Ge", "Si", "Si", "Si", "Ge", "Ge", "Ge", "Si", "Si", "Si", "Ge", "Ge", "Ge", "Si", "Si", "Si", "Ge", "Ge", "Ge", "Si", "Si", "Si", "Ge", "Ge", "Ge", "Si", "Si", "Si", "Ge", "Ge", "Ge", "Si", "Ge", "Ge", "Si", "Ge", "Si", "Ge", "Rh", "Ge", "Rh", "Ge", "Si", "Rh", "Si", "Ge", "Si", "Rh", "Rh", "Si", "Rh", "Rh", "Rh", "Rh", "Rh", "Si", "Si", "Rh", "Rh", "Rh", "Hf", "Hf", "Rh", "Hf", "Hf", "Rh", "Rh", "Rh", "Rh", "Rh", "Rh", "Rh", "Rh", "Hf", "Hf", "Hf", "Hf", "Rh", "Rh", "Rh", "Rh", "Rh", "Rh", "Rh", "Rh", "Rh", "Rh", "Rh", "Rh"], "cartesian_positions_angstrom": [[-1.66, 3.487, -14.312], [-7.338, 3.414, -14.233], [-10.384, 0.449, -14.168], [-1.595, 0.668, -14.209], [-7.279, 0.544, -14.218], [-4.492, 3.414, -14.158], [-4.476, 0.684, -14.152], [-10.652, 3.203, -13.886], [-8.697, 1.942, -12.505], [-0.451, 1.813, -12.413], [-2.448, 5.547, -12.137], [-2.828, 2.292, -12.104], [-8.862, 4.793, -12.058], [-0.192, 4.933, -12.03], [-6.653, 0.058, -11.997], [-5.884, 2.223, -11.906], [-4.427, 4.185, -11.814], [-10.43, 3.22, -11.419], [-7.809, 2.931, -10.682], [-0.597, 2.55, -10.15], [-2.572, 4.5, -10.041], [-5.926, 4.511, -9.886], [-9.73, 1.578, -9.894], [-5.41, 1.324, -9.764], [-2.935, 1.357, -9.769], [-0.076, 0.159, -9.73], [-8.223, 5.377, -9.649], [-1.977, 2.796, -7.98], [-9.792, 2.67, -7.907], [-3.963, 4.232, -7.94], [-5.81, 2.684, -7.873], [-11.698, 4.14, -7.797], [-7.814, 4.012, -7.637], [-0.031, 0.014, -5.87], [-7.821, 0.028, -5.847], [-3.899, -0.01, -5.926], [-1.974, 1.427, -5.938], [-9.816, 1.373, -5.877], [-5.838, 1.372, -5.854], [-9.802, 2.772, -3.921], [-5.881, 2.772, -3.921], [-1.96, 2.772, -3.921], [0.0, 4.158, -3.921], [-7.841, 4.158, -3.921], [-3.921, 4.158, -3.921], [-7.841, 0.0, -1.96], [-3.921, 0.0, -1.96], [0.0, 0.0, -1.96], [-9.802, 1.386, -1.96], [-5.881, 1.386, -1.96], [-1.96, 1.386, -1.96], [-5.881, 2.772, 0.0], [-1.96, 2.772, 0.0], [-9.802, 2.772, 0.0], [-7.841, 4.158, 0.0], [-3.921, 4.158, 0.0], [0.0, 4.158, 0.0], [-3.921, 0.0, 1.96], [0.0, 0.0, 1.96], [-7.841, 0.0, 1.96], [-5.881, 1.386, 1.96], [-1.96, 1.386, 1.96], [-9.802, 1.386, 1.96], [-1.96, 2.772, 3.921], [-9.802, 2.772, 3.921], [-5.881, 2.772, 3.921], [-3.921, 4.158, 3.921], [0.0, 4.158, 3.921], [-7.841, 4.158, 3.921], [-0.05, 0.041, 5.867], [-7.831, -0.026, 5.911], [-3.9, -0.013, 5.898], [-1.987, 1.433, 5.932], [-9.796, 1.35, 5.831], [-5.874, 1.367, 5.878], [-9.874, 2.799, 7.704], [-0.073, 4.151, 7.749], [-3.895, 4.105, 7.828], [-5.858, 2.749, 7.859], [-7.865, 4.17, 7.937], [-1.939, 2.653, 8.059], [-10.795, 1.626, 9.552], [-5.71, 4.924, 9.758], [-3.354, 0.067, 9.816], [-6.801, 2.319, 9.889], [-8.093, 0.313, 9.858], [-0.082, 4.962, 10.039], [-1.527, 1.533, 10.111], [-2.184, 3.539, 11.085], [-8.752, 3.469, 11.115], [-5.563, 0.958, 11.448], [-9.999, 0.084, 11.401], [-11.179, 3.012, 11.427], [-5.528, 3.438, 11.706], [-3.792, 4.914, 12.188], [-3.62, 2.092, 12.274], [-0.923, 5.098, 12.319], [-7.201, 4.97, 12.388], [-7.352, 2.121, 12.601], [-1.117, 1.854, 12.709], [-9.744, 1.861, 12.972], [-11.408, 3.155, 14.254], [-5.412, 3.47, 14.248], [-2.46, 0.708, 14.404], [-5.394, 0.682, 14.42], [-2.583, 3.542, 14.45], [-8.47, 0.687, 14.579], [-8.343, 3.581, 14.643], [-11.369, 0.384, 14.611], [-6.786, 4.837, 16.318], [-3.975, 2.063, 16.286], [-1.091, 4.738, 16.367], [-9.994, 2.018, 16.354], [-9.973, 4.745, 16.417], [-6.837, 2.064, 16.285], [-3.987, 4.828, 16.301], [-1.068, 1.999, 16.344], [-8.383, 3.407, 18.172], [-5.421, 0.679, 18.23], [-2.538, 3.4, 18.268], [-11.408, 0.633, 18.285], [-8.377, 0.645, 18.123], [-5.425, 3.436, 18.243], [-2.528, 0.636, 18.24], [-11.407, 3.394, 18.322], [-6.969, 4.824, 20.083], [-3.985, 2.016, 20.159], [-1.124, 4.794, 20.253], [-9.784, 2.02, 20.085], [-9.806, 4.792, 20.099], [-6.994, 2.062, 20.074], [-3.989, 4.806, 20.147], [-1.094, 1.983, 20.211]]}, "structure_relaxed_in_r2scan": {"lattice_angstrom": [[0.0, 5.545, 0.0], [-11.762, 0.0, 0.0], [-3.914, -2.706, 36.165]], "species": ["Hf", "Hf", "Hf", "Rh", "Rh", "Rh", "Hf", "Rh", "Rh", "Si", "Si", "Rh", "Rh", "Rh", "Si", "Rh", "Ge", "Si", "Si", "Rh", "Rh", "Rh", "Rh", "Si", "Ge", "Ge", "Ge", "Si", "Si", "Ge", "Si", "Ge", "Ge", "Si", "Si", "Si", "Ge", "Ge", "Ge", "Si", "Si", "Si", "Ge", "Ge", "Ge", "Si", "Si", "Si", "Ge", "Ge", "Ge", "Si", "Si", "Si", "Ge", "Ge", "Ge", "Si", "Si", "Si", "Ge", "Ge", "Ge", "Si", "Si", "Si", "Ge", "Ge", "Ge", "Si", "Si", "Si", "Ge", "Ge", "Ge", "Si", "Ge", "Ge", "Si", "Ge", "Si", "Ge", "Rh", "Ge", "Rh", "Ge", "Si", "Rh", "Si", "Ge", "Si", "Rh", "Rh", "Si", "Rh", "Rh", "Rh", "Rh", "Rh", "Si", "Si", "Rh", "Rh", "Rh", "Hf", "Hf", "Rh", "Hf", "Hf", "Rh", "Rh", "Rh", "Rh", "Rh", "Rh", "Rh", "Rh", "Hf", "Hf", "Hf", "Hf", "Rh", "Rh", "Rh", "Rh", "Rh", "Rh", "Rh", "Rh", "Rh", "Rh", "Rh", "Rh"], "cartesian_positions_angstrom": [[-1.618, 3.455, -14.321], [-7.368, 3.378, -14.253], [-10.357, 0.453, -14.184], [-1.575, 0.641, -14.193], [-7.307, 0.529, -14.222], [-4.492, 3.404, -14.137], [-4.469, 0.656, -14.184], [-10.585, 3.198, -13.913], [-8.66, 1.903, -12.462], [-0.468, 1.758, -12.401], [-2.412, 5.485, -12.147], [-2.863, 2.232, -12.131], [-8.861, 4.743, -12.015], [-0.154, 4.872, -12.071], [-6.674, 0.028, -12.029], [-5.889, 2.192, -11.875], [-4.413, 4.128, -11.793], [-10.417, 3.138, -11.438], [-7.821, 2.889, -10.625], [-0.579, 2.522, -10.168], [-2.559, 4.457, -10.057], [-5.928, 4.467, -9.899], [-9.725, 1.574, -9.809], [-5.431, 1.28, -9.731], [-2.963, 1.331, -9.764], [-0.145, 0.127, -9.76], [-8.212, 5.366, -9.644], [-1.982, 2.778, -7.968], [-9.785, 2.702, -7.859], [-3.952, 4.24, -7.97], [-5.812, 2.658, -7.86], [-11.705, 4.133, -7.799], [-7.805, 4.021, -7.61], [-0.036, 0.018, -5.868], [-7.81, 0.043, -5.83], [-3.904, -0.015, -5.926], [-1.981, 1.423, -5.931], [-9.817, 1.363, -5.87], [-5.83, 1.382, -5.838], [-9.802, 2.772, -3.921], [-5.881, 2.772, -3.921], [-1.96, 2.772, -3.921], [0.0, 4.158, -3.921], [-7.841, 4.158, -3.921], [-3.921, 4.158, -3.921], [-7.841, 0.0, -1.96], [-3.921, 0.0, -1.96], [0.0, 0.0, -1.96], [-9.802, 1.386, -1.96], [-5.881, 1.386, -1.96], [-1.96, 1.386, -1.96], [-5.881, 2.772, 0.0], [-1.96, 2.772, 0.0], [-9.802, 2.772, 0.0], [-7.841, 4.158, 0.0], [-3.921, 4.158, 0.0], [0.0, 4.158, 0.0], [-3.921, 0.0, 1.96], [0.0, 0.0, 1.96], [-7.841, 0.0, 1.96], [-5.881, 1.386, 1.96], [-1.96, 1.386, 1.96], [-9.802, 1.386, 1.96], [-1.96, 2.772, 3.921], [-9.802, 2.772, 3.921], [-5.881, 2.772, 3.921], [-3.921, 4.158, 3.921], [0.0, 4.158, 3.921], [-7.841, 4.158, 3.921], [-0.043, 0.042, 5.864], [-7.824, -0.038, 5.917], [-3.888, -0.014, 5.868], [-1.99, 1.434, 5.921], [-9.789, 1.357, 5.847], [-5.866, 1.347, 5.873], [-9.859, 2.814, 7.722], [-0.075, 4.146, 7.753], [-3.879, 4.123, 7.823], [-5.809, 2.719, 7.828], [-7.831, 4.17, 7.969], [-1.93, 2.627, 8.042], [-10.806, 1.608, 9.546], [-5.732, 5.017, 9.726], [-3.383, 0.12, 9.802], [-6.793, 2.426, 9.863], [-8.067, 0.376, 9.917], [-0.135, 4.928, 10.037], [-1.544, 1.55, 10.112], [-2.175, 3.547, 11.163], [-8.789, 3.46, 11.113], [-5.589, 1.01, 11.445], [-10.037, 0.054, 11.36], [-11.221, 2.982, 11.446], [-5.527, 3.482, 11.695], [-3.796, 4.959, 12.191], [-3.646, 2.124, 12.298], [-0.92, 5.13, 12.336], [-7.209, 4.997, 12.352], [-7.355, 2.172, 12.591], [-1.148, 1.877, 12.774], [-9.729, 1.82, 12.94], [-11.398, 3.197, 14.229], [-5.408, 3.5, 14.244], [-2.504, 0.702, 14.408], [-5.409, 0.694, 14.422], [-2.585, 3.554, 14.491], [-8.442, 0.704, 14.552], [-8.353, 3.587, 14.647], [-11.355, 0.43, 14.646], [-6.807, 4.872, 16.309], [-3.971, 2.084, 16.275], [-1.068, 4.75, 16.352], [-9.968, 2.043, 16.328], [-9.926, 4.772, 16.399], [-6.842, 2.077, 16.262], [-4.004, 4.854, 16.305], [-1.072, 2.034, 16.319], [-8.364, 3.424, 18.174], [-5.429, 0.7, 18.238], [-2.532, 3.406, 18.259], [-11.39, 0.659, 18.255], [-8.381, 0.666, 18.154], [-5.44, 3.456, 18.234], [-2.529, 0.653, 18.221], [-11.39, 3.422, 18.3], [-6.933, 4.839, 20.114], [-3.978, 2.04, 20.163], [-1.11, 4.805, 20.207], [-9.784, 2.043, 20.078], [-9.812, 4.808, 20.112], [-6.979, 2.081, 20.087], [-3.973, 4.818, 20.135], [-1.078, 1.989, 20.196]]}}], "notes_on_the_results": {"notes": ["at hole barriers under 0.13 eV the Fermi level is inside r²SCAN's own valence band, whose holes may hold the barrier up", "in all of its cells the two crystals have mixed, so the interface isn't abrupt: the barrier there is that of the mixed layer found, and not of the contact's own crystal and face, and the interface energy includes the heat of that reaction, as far as this thin cell and short search let it go", "the search could add or remove atoms at the chemical potentials given, as if from a reservoir, and the interface energy includes what that gained; had the two crystals been their only source, with pure elements left over, the same cells would give −0.12 J/m², or less if those elements reacted in turn"]}, "run_times": ["structure search with the learned potential PET-MAD, 4 runs (87 to 133 atoms): 626 to 1,044 s each on 16 vCPUs (AMD EPYC).", "r²SCAN relaxation in our DFT code, 3 runs (87 to 133 atoms): 115 to 555 s each on 16 vCPUs (AMD EPYC, Intel Xeon).", "r²SCAN single point in our DFT code (133 atoms): 911 s on 16 vCPUs (AMD EPYC).", "r²SCAN single point in our DFT code, 2 runs (87 to 133 atoms): 74 to 132 s each on 16 vCPUs (AMD EPYC)."]}